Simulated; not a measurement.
{"formula": "Mg4Te3Se", "space_group": "R3m", "property": "large polarons", "method": {"name": "r²SCAN+rVV10, by Fröhlich's model and Feynman's solution of it, from the band masses, the Born charges and the vibrations at Γ, with the response to a field in r²SCAN", "program": "dft", "known_error": "In our tests on six simple semiconductors and halides, the electrons' coupling lay within 20% of the value that follows from measurements in five (listed by Devreese, arXiv:cond-mat/0004497) and was half of it in CuCl (whose measured phonon we took from memory), and holes, edges of d or f bands and compounds of Pb, Bi or Po weren't tested."}, "notes": ["Spin–orbit coupling is left out. Where an edge is made of the levels of Te or Se, other than s levels, it can change that carrier's mass severalfold, and the other values change with the mass.", "Masses are in electron masses, at the polar phonons' energy from each band edge, and α is the Fröhlich coupling. The model leaves out short-range forces, which can trap a carrier whatever its α.", "The remaining notes are on the crystal's structure and ground state.", "The gap in r²SCAN+rVV10 is typically 20 to 30% too narrow, by our tests.", "With spin–orbit coupling a gap in r²SCAN+rVV10 is usually too narrow, so it needn't be nearer the real one than the gap without."], "caution": "The crystal's structure or ground state is in some doubt; see the notes after the results.", "values": {"electron_frohlich_coupling": 0.627, "electron_polaron_binding_meV": 23, "electron_polaron_mass_m_e": 0.26, "hole_frohlich_coupling": 1.48, "hole_polaron_binding_meV": 56, "hole_polaron_mass_m_e": 1.8, "mean_longitudinal_polar_phonon_meV": 37}, "structure": {"cell": {"a": 4.46, "c": 43.801}, "sites": [["Mg", "3a", 0, 0, 0], ["Mg", "3a", 0, 0, 0.247], ["Mg", "3a", 0, 0, 0.4941], ["Mg", "3a", 0, 0, 0.741], ["Te", "3a", 0, 0, 0.1835], ["Te", "3a", 0, 0, 0.4305], ["Te", "3a", 0, 0, 0.9364], ["Se", "3a", 0, 0, 0.6824]], "relaxed_in": "r²SCAN+rVV10", "starting_structure": "a calculated one from the Alexandria database"}, "ground_state": {"method": "r²SCAN+rVV10", "program": "dft", "energy_above_hull_meV_per_atom": 26, "magnetic_order": "none"}, "notes_on_the_results": {"notes": ["ε∞ is 4.83 and ε₀ is 7.19, and 1/ε∞ − 1/ε₀, as a mean over directions, is 0.0679. The longitudinal polar modes that screen most lie at about 38 meV.", "Electrons, at Γ: the conductivity mass is 0.24, and α uses ⟨√m⟩² = 0.23. Summed over the polar modes, α is 0.63, and with a mean phonon of 37 meV the length √(ħ/2mω) is 21.1 Å. The polaron is bound by 23.4 meV, and its mass is 0.26.", "Holes, at Γ: the conductivity mass is 1.3, and α uses ⟨√m⟩² = 1.3, over 2 bands. Summed over the polar modes, α is 1.48, and with a mean phonon of 37 meV the length √(ħ/2mω) is 8.9 Å. The polaron is bound by 55.9 meV, and its mass is 1.8. With the band's anisotropy, the coupling adds to the polaron's mass, to first order, as α = 1.93 would in a round band. By direction and band, the masses run from about 0.20 to 11 or more, so one mass stands for them only roughly.", "Each band within 0.12 eV of an edge is calculated out to 0.4 Å⁻¹ from it, and interpolated smoothly between the calculated directions. The conductivity mass is from the carriers' mean squared speed in those bands, by Boltzmann's weights. Their kT is set to two fifths of the phonons' energy, so that a parabolic band's current would be carried at that energy.", "For the coupling and the range of masses, a band is taken as a parabola in each direction, which understates α and the polaron's mass where it flattens further out. Where it doesn't reach the phonons' energy, the parabola is fitted where it comes nearest to that, and is rough. In the coupling, a split-off band counts by its Boltzmann factor at 300 K, or is left out if it's over 0.04 eV away and flat in some direction. A polaron's mass is the conductivity mass times the factor that Feynman's whole solution gives for the ellipsoid that best fits its band.", "The remaining notes are on the crystal's structure and ground state.", "Another structure of this formula, one from the Materials Project in space group P-4m2, lies 7 meV per atom below the crystal."]}, "run_times": {"this_property": ["r²SCAN+rVV10 finite-difference Γ-point phonons with their ground state (8 atoms, 100 k-points): 70 s on 16 vCPUs (AMD EPYC).", "r²SCAN DFPT permittivity and Born charges with their ground state (8 atoms, 100 k-points, further k-points of its own for the field's response): 26 s on 16 vCPUs (AMD EPYC).", "r²SCAN+rVV10 single point with band energies, 2 runs (8 atoms, 49 k-points): 23 s (bands at 56 k-points) and 41 s (bands at 169 k-points) on 4 vCPUs.", "Together these used 30 vCPU-minutes."]}}